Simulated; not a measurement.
{"formula": "Sr2Cu2TeO6Br2", "space_group": "P2_1/c", "property": "band gap", "method": {"name": "HSE06, without phonons or spin–orbit coupling, but for the values that name the coupling", "program": "dft", "known_error": "In our tests on nine magnetic oxides of copper, HSE06's gap was always wider than the measured one, by 1.4 eV on average."}, "notes": ["Excitations within a partly filled d shell can absorb light far below this gap.", "That is with the moments along c, and is only an estimate, since a magnet's band edges may be other states in the two methods.", "Coordinates of k are in the reciprocal axes of the conventional cell.", "The remaining notes are on the crystal's structure and ground state.", "r²SCAN can choose the wrong magnetic order, or give one to a crystal that really has none."], "structure": {"cell": {"a": 9.493, "b": 5.204, "c": 9.384, "beta": 95.14}, "sites": [["Sr", "4e", 0.2758, 0.1025, 0.6829], ["Cu", "4e", 0.0801, 0.5174, 0.8648], ["Te", "2a", 0, 0, 0], ["Br", "4e", 0.3885, 0.6122, 0.8367], ["O", "4e", 0.033, 0.164, 0.187], ["O", "4e", 0.1169, 0.7045, 0.0452], ["O", "4e", 0.1614, 0.1903, 0.9422]], "relaxed_in": "r²SCAN", "starting_structure": "a measured one from the Crystallography Open Database"}, "values": {"band_gap_eV": 3.82, "gap_type": "indirect", "valence_top_at": "Γ", "conduction_bottom_at": "zone-boundary point k = (0, 0.5, 0)", "least_direct_gap_eV": 3.91, "least_direct_gap_at": "zone-boundary point k = (0, 0.5, 0)", "band_gap_with_spin_orbit_eV": 3.8, "sizes_of_the_largest_moments_within_atomic_spheres_μB": {"Cu": 0.73}}, "ground_state": {"method": "r²SCAN", "program": "dft", "energy_above_hull_meV_per_atom": 0, "band_gap_eV": 1.53, "band_gap_with_spin_orbit_eV": 1.52, "magnetic_order": "antiferromagnetic"}, "notes_on_the_results": {"notes": ["The gap with spin–orbit coupling is HSE06's, less the 0.02 eV that the coupling takes from the gap in r²SCAN on this structure."]}, "run_times": {"this_property": ["HSE06 single point with band energies (26 atoms, 18 k-points, bands at 9 k-points, spin-polarised): 4.1 min on 16 vCPUs (AMD EPYC)."]}}